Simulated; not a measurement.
{"material": "amorphous B₅₄Si₄₆ oxide", "family": "silicate glasses and oxynitrides", "design": {"base": "B", "second": "Si", "second_percent": 46, "third": null, "third_percent": 0, "fourth": null, "fourth_percent": 0, "nitrogen": 0}, "nominal_atomic_percent": {"B": 19.78, "O": 63.37, "Si": 16.85}, "method": "One cell of this glass, which learned potentials quenched from the melt and DFT then relaxed. One cell's values scatter about the glass's. Springs kept the hot anions from pairing. So fast a quench leaves more disorder than a real glass has, and the composition may really crystallise or unmix. VASP then calculated the cells in r²SCAN+rVV10 at one k-point, without spin. A cell counts as relaxed if no force is over 0.15 eV/Å. A learned potential proposes how the ions follow a strain or a field, and directions in which it slides are pinned. That can leave one cell's modulus a fifth too high. The moduli are Voigt's averages, an upper bound. Neighbours are counted within 1.32 times the cation's usual distance to its three nearest anions, and their means are over the cations. The mean bond length averages each kind of bond's median. The formation energy is from the elements' crystals and molecules, whose runs had their own cutoff and k-meshes, with no correction. The electrons' responses are plain r²SCAN's. The spectrum is of independent electrons on a finer mesh, with the empty bands raised by HSE06's shift. Tauc's line is fitted where α is 30,000 to 200,000 per cm, and no gap is given where it ends well below the cells' lowest transitions. The index is at 633 nm, from ε∞ in a finite field, with that spectrum's dispersion.", "check_against_measurements": {"summary": "Against measurements on dense films and bulk glasses of oxides and oxynitrides, this method's mean error, and its root-mean-square error in a change, were: density 1% low and 5% (45 cases); Young's modulus 18% low and 21% (29 cases); index 1% high and 3% (34 cases); dielectric constant κ 3% low and 37% (76 cases); Tauc gap 13% low and 23% (31 cases, and 1 with no value). Over amorphous materials of all sorts, they were 1% high and 2% for 50 bond lengths, and 1% high and 13% for 53 coordination numbers. No formation energy or thermal conductivity was compared.", "properties": {"density": {"bar": "met", "least_change_taken_as_resolved": "12%"}, "Young's modulus": {"bar": "missed, with an error in a change of 21% (23% among films), against a bar of 11% and 64% for predicting no change", "least_change_taken_as_resolved": "26%"}, "refractive index": {"bar": "missed, with an error in a change of 4.1% among films, against a bar of 3.5% and 19% for predicting no change", "least_change_taken_as_resolved": "7%"}, "dielectric constant κ": {"bar": "missed, with an error in a change of 37% (45% among films), against a bar of 15% and 90% for predicting no change", "least_change_taken_as_resolved": "57%"}, "Tauc gap": {"bar": "missed, with an error in a change of 23%, against a bar of 9% and 39% for predicting no change", "least_change_taken_as_resolved": "26%"}, "mean bond length": {"bar": "missed, with an error in a change of 2.7% among films, against a bar of 2% and 22% for predicting no change", "least_change_taken_as_resolved": "4%"}, "mean coordination number": {"bar": "missed, with an error in a change of 13% (15% among films), against a bar of 10% and 69% for predicting no change", "least_change_taken_as_resolved": "17%"}}}, "atoms_in_the_cell": {"B": 20, "O": 64, "Si": 17}, "density_g_per_cm3": 2.007, "youngs_modulus_gpa": 34.608, "mean_coordination": 3.459, "mean_bond_length_angstrom": 1.498, "formation_energy_ev_per_atom": -2.773, "static_dielectric_constant": 3.536, "refractive_index": 1.457, "tauc_gap_ev": 8.114, "bulk_modulus_gpa": 16.751, "shear_modulus_gpa": 14.973, "electronic_dielectric_constant": 2.1, "hse06_gap_between_levels_at_gamma_ev": 7.554, "failures": [], "structure_from_the_learned_potential": {"cubic_cell_side_angstrom": 11.155, "positions_angstrom": {"B": [[9.655, 3.713, 7.862], [2.772, 6.989, 6.234], [2.766, 3.609, 10.267], [1.164, 5.63, 10.333], [3.613, 8.913, 7.305], [10.427, 5.92, 8.572], [5.903, 1.255, 6.449], [0.078, 1.642, 10.705], [10.255, 9.705, 0.528], [11.063, 6.754, 2.8], [6.176, 3.513, 5.519], [9.077, 7.948, 7.987], [1.808, 6.722, 1.167], [2.786, 9.724, 0.179], [6.776, 7.118, 8.327], [4.544, 10.505, 5.627], [0.711, 9.572, 9.724], [5.783, 10.149, 3.51], [10.699, 2.656, 3.995], [7.62, 3.585, 9.379]], "O": [[3.686, 3.01, 11.08], [6.789, 7.318, 9.684], [2.457, 3.095, 9.045], [5.628, 4.352, 6.436], [4.995, 0.235, 6.556], [6.928, 1.299, 7.344], [8.739, 3.153, 8.698], [10.444, 0.253, 6.785], [1.027, 2.127, 0.41], [3.822, 9.422, 6.032], [9.497, 3.219, 4.297], [7.841, 6.848, 3.283], [6.021, 6.704, 5.148], [10.758, 7.368, 3.977], [0.47, 1.368, 9.43], [11.012, 9.317, 1.597], [4.003, 10.181, 10.949], [10.118, 6.104, 2.084], [3.164, 6.761, 1.071], [1.224, 6.783, 2.395], [10.437, 2.925, 7.102], [4.166, 4.509, 2.096], [5.595, 0.285, 9.405], [9.021, 10.267, 0.704], [8.189, 0.385, 9.515], [2.995, 0.525, 9.03], [7.886, 7.392, 7.601], [5.272, 2.121, 1.82], [5.796, 2.197, 5.483], [5.283, 6.836, 2.609], [2.503, 9.664, 1.506], [1.342, 9.357, 3.812], [2.872, 7.776, 7.364], [0.208, 1.892, 4.901], [6.264, 10.855, 2.457], [6.66, 2.648, 9.569], [1.81, 7.162, 5.306], [0.706, 9.766, 8.376], [7.417, 1.17, 0.656], [8.143, 4.388, 2.296], [7.569, 1.906, 3.114], [3.675, 5.988, 6.058], [2.184, 4.774, 10.665], [1.893, 9.376, 10.355], [7.508, 4.848, 9.849], [10.673, 9.65, 10.385], [5.651, 6.616, 7.744], [4.177, 9.42, 8.419], [6.307, 8.928, 3.8], [10.106, 7.247, 8.586], [0.032, 8.996, 6.006], [9.277, 9.26, 7.71], [0.1, 2.854, 2.765], [2.717, 2.363, 2.325], [0.326, 5.396, 9.285], [0.928, 0.4, 2.421], [5.448, 5.753, 0.2], [1.003, 6.674, 0.04], [9.977, 1.43, 0.011], [9.738, 5.078, 7.764], [1.545, 1.572, 7.096], [4.83, 10.711, 4.309], [7.959, 6.461, 0.69], [7.048, 4.02, 4.617]], "Si": [[6.864, 1.138, 8.957], [1.91, 1.629, 8.664], [0.718, 8.231, 4.79], [1.155, 9.964, 2.345], [5.267, 5.931, 6.331], [1.203, 1.933, 2.02], [8.656, 0.484, 11.06], [6.888, 6.074, 10.709], [10.694, 9.885, 7.246], [0.041, 1.65, 6.492], [4.198, 10.684, 9.408], [8.073, 3.367, 3.548], [4.503, 5.973, 1.501], [6.582, 1.22, 2.027], [8.512, 5.962, 2.117], [6.357, 7.325, 3.708], [3.971, 3.008, 1.527]]}}, "structure_relaxed_by_dft": {"cubic_cell_side_angstrom": 11.243, "positions_angstrom": {"B": [[9.723, 3.731, 7.96], [2.823, 7.11, 6.263], [2.735, 3.627, 10.368], [1.167, 5.68, 10.446], [3.656, 9.032, 7.361], [10.531, 5.962, 8.648], [5.948, 1.31, 6.528], [0.073, 1.609, 10.801], [10.336, 9.766, 0.499], [11.148, 6.806, 2.827], [6.236, 3.586, 5.569], [9.177, 8.002, 8.043], [1.836, 6.763, 1.195], [2.787, 9.808, 0.148], [6.838, 7.18, 8.413], [4.622, 10.621, 5.685], [0.714, 9.651, 9.768], [5.849, 10.226, 3.516], [10.777, 2.634, 4.032], [7.668, 3.613, 9.487]], "O": [[3.674, 3.018, 11.156], [6.826, 7.35, 9.777], [2.409, 3.119, 9.144], [5.68, 4.456, 6.455], [5.043, 0.282, 6.612], [6.961, 1.346, 7.444], [8.793, 3.194, 8.802], [10.531, 0.248, 6.845], [1.005, 2.114, 0.429], [3.883, 9.543, 6.086], [9.555, 3.176, 4.296], [7.892, 6.903, 3.276], [6.131, 6.81, 5.198], [10.861, 7.422, 4.013], [0.49, 1.324, 9.534], [11.089, 9.402, 1.582], [4.002, 10.294, 11.022], [10.188, 6.164, 2.117], [3.196, 6.769, 1.129], [1.222, 6.826, 2.41], [10.479, 2.917, 7.194], [4.218, 4.493, 2.084], [5.63, 0.299, 9.495], [9.089, 10.313, 0.66], [8.23, 0.384, 9.598], [3.028, 0.562, 9.085], [7.967, 7.457, 7.716], [5.296, 2.094, 1.756], [5.851, 2.27, 5.578], [5.313, 6.805, 2.681], [2.49, 9.694, 1.472], [1.342, 9.406, 3.797], [2.915, 7.893, 7.4], [0.187, 1.905, 4.978], [6.31, 10.956, 2.464], [6.723, 2.655, 9.687], [1.835, 7.264, 5.353], [0.701, 9.836, 8.417], [7.507, 1.16, 0.679], [8.223, 4.428, 2.334], [7.557, 1.958, 3.121], [3.756, 6.138, 6.063], [2.152, 4.784, 10.798], [1.907, 9.492, 10.391], [7.52, 4.877, 9.943], [10.767, 9.71, 10.445], [5.719, 6.707, 7.791], [4.208, 9.542, 8.483], [6.327, 8.974, 3.733], [10.221, 7.294, 8.614], [0.041, 9.098, 6.016], [9.377, 9.314, 7.743], [0.12, 2.816, 2.809], [2.737, 2.363, 2.316], [0.319, 5.456, 9.405], [0.966, 0.373, 2.415], [5.5, 5.815, 0.239], [1.055, 6.749, 0.046], [10.054, 1.385, 11.241], [9.846, 5.094, 7.86], [1.519, 1.6, 7.183], [4.961, 10.807, 4.376], [8.03, 6.473, 0.69], [7.132, 4.056, 4.663]], "Si": [[6.905, 1.151, 9.053], [1.907, 1.64, 8.747], [0.729, 8.306, 4.815], [1.158, 10.019, 2.332], [5.342, 6.041, 6.365], [1.22, 1.915, 2.033], [8.719, 0.462, 11.141], [6.934, 6.113, 10.809], [10.787, 9.959, 7.276], [0.018, 1.662, 6.568], [4.221, 10.801, 9.482], [8.127, 3.391, 3.574], [4.544, 5.982, 1.538], [6.622, 1.228, 2.019], [8.58, 6.003, 2.13], [6.409, 7.374, 3.72], [3.994, 2.997, 1.508]]}}, "run_times": ["melt and quench on the learned potential PET-MAD-S 1.6 (with VASP's single points, to correct its pressure), 4 runs (101 atoms): 3,390 to 6,056 s each on 4 vCPUs (Intel Xeon).", "r²SCAN+rVV10 relaxation in VASP, 6 runs (101 atoms): 300 to 883 s each on 16 vCPUs (AMD EPYC, Intel Xeon).", "r²SCAN response to a field in VASP, 4 runs (101 atoms): 978 to 1,781 s each on 16 vCPUs (AMD EPYC).", "r²SCAN response to a field in VASP (again, by damped steps, as the Born charges had missed their sum rule), 3 runs (101 atoms): 947 to 2,632 s each on 16 vCPUs (AMD EPYC, Intel Xeon).", "r²SCAN+rVV10 force constants in VASP, 4 runs (101 atoms): 482 to 692 s each on 16 vCPUs (AMD EPYC).", "r²SCAN+rVV10 elastic constants in VASP, 6 runs (101 atoms): 639 to 1,399 s each on 16 vCPUs (AMD EPYC, Intel Xeon).", "HSE06 levels in VASP, 4 runs (101 atoms): 107 to 154 s each on 16 vCPUs (AMD EPYC, Intel Xeon).", "r²SCAN optical spectrum in VASP, 4 runs (101 atoms): 340 to 765 s each on 16 vCPUs (AMD EPYC, Intel Xeon).", "melt and quench on the learned potential PET-MAD-S 1.6, 2 runs (101 atoms): 5,124 to 10,803 s each on 4 vCPUs (AMD EPYC)."]}